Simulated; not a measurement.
{"formula": "Ta2Co2Rh", "space_group": "P4/mbm", "property": "relaxed structure and formation energy", "method": {"name": "r²SCAN", "program": "dft", "known_error": "On magnetic metals in our tests, it missed measured formation enthalpies by 0.08 eV per atom and volumes by 2% on average. Its competing phases and elements may have used any of our builds. Put on one zero, their energies agreed within 0.13 meV per atom in nine of ten, but about one magnetic run in fifty ended in another state."}, "notes": ["A learned potential took the relaxation's first steps, and DFT finished it. No distortion of lower symmetry was looked for, except any that an order of spins or orbitals brings, so the crystal may be unstable against one.", "The values with spin–orbit coupling rest on a further run, with no atom moved and the spins started along c. All the others leave it out.", "The hull is built from a list of measured and predicted phases of these elements, in the same method. Most of those were relaxed by a learned potential and then loosely by DFT, which in a few left the potential's cell as it was.", "In our tests the cohesive energies of 22 transition metals missed by 0.4 eV per atom on average, and a compound carries its elements' errors in proportion.", "The states at the Fermi level are averaged over about 0.1 eV.", "The formation energy is relative to bcc Ta, ferromagnetic fcc Co (lower in r²SCAN than its usual form) and fcc Rh.", "Our list of phases has no other structure of this formula, so none was compared.", "r²SCAN puts the magnetic metals Cr, Fe and Co too low in energy beside many of their compounds, so one that has been made can seem unstable, most of all where that element is among its competing phases. In our tests, the formation energies of CoSb, Co₂P, Zr₂Co, HfCo₂, FeGe, FeSi and Cr₃Si lay about 0.1 to 0.2 eV per atom above measured ones, but those of Pt's alloys with Cr or Fe (CrPt₃, FePt, FePt₃ and Fe₃Pt) lay about as far below.", "r²SCAN can give a metal moments that are too large, or that the real one lacks, and can choose the wrong order."], "values": {"formation_energy_eV_per_atom": -0.249, "energy_above_hull_meV_per_atom": 65, "cohesive_energy_eV_per_atom": 6.41, "band_gap_eV": 0.0, "states_at_fermi_level_per_eV_per_atom": 0.74, "unenhanced_sommerfeld_coefficient_mJ_per_K2_per_mol_of_atoms": 1.73, "density_g_per_cm3": 13.94, "volume_Å3_per_atom": 13.88, "magnetic_order": "antiferromagnetic", "kind_of_order_is_decided_in_this_method": true, "net_moment_μB_per_formula_unit": 0.0, "formation_energy_with_spin_orbit_eV_per_atom": -0.257, "band_gap_with_spin_orbit_eV": 0.0, "states_at_fermi_level_with_spin_orbit_per_eV_per_atom": 0.73, "dimensions_of_bonding": 3, "is_polar": false, "nearest_neighbours_Å": {"Ta–Co": 2.43, "Co–Rh": 2.69}, "neighbours": {"Ta": "6 Co (2 at 2.43 and 4 at 2.56 Å), 4 Rh at 2.93 Å and 2 Ta at 2.98 Å", "Co": "6 Ta (2 at 2.43 and 4 at 2.56 Å), 1 Co at 2.45 Å and 2 Rh at 2.69 Å", "Rh": "4 Co at 2.69 Å, 8 Ta at 2.93 Å and 2 Rh at 2.98 Å"}, "lowest_mixture_of_other_formulas": [{"formula": "TaCo", "space_group": "Pm-3m", "share_of_atoms": 0.6, "formation_energy_eV_per_atom": -0.207, "structure_is_from": "the Materials Project"}, {"formula": "TaRh2", "space_group": "I4_1/amd", "share_of_atoms": 0.3, "formation_energy_eV_per_atom": -0.633, "structure_is_from": "our own calculations"}, {"formula": "Co", "share_of_atoms": 0.1}], "energy_above_that_mixture_meV_per_atom": 65}, "structure": {"cell": {"a": 6.826, "c": 2.979}, "sites": [["Ta", "4g", 0.1737, 0.6737, 0], ["Co", "4h", 0.373, 0.873, 0.5], ["Rh", "2b", 0, 0, 0.5]], "relaxed_in": "r²SCAN", "before_relaxation": {"source": "a calculated one from the Alexandria database", "space_group": "P4/mbm", "cell": {"a": 6.85, "c": 3.02}, "sites": [["Ta", "4g", 0.1738, 0.6738, 0], ["Co", "4h", 0.3731, 0.8731, 0.5], ["Rh", "2b", 0, 0, 0.5]]}}, "run_times": {"relaxation_and_ground_state": ["The learned potential PET-OMat, first guess at the structure, which DFT may not use (10 atoms): 10 s on 4 vCPUs (AMD EPYC).", "r²SCAN single point, 7 runs (10 atoms): from 10 s (216 k-points, light settings) to 45 s (600 k-points, spin-polarised) on 4 vCPUs (AMD EPYC), summing to 2.7 min.", "r²SCAN single point, 5 runs (spin-polarised): from 11 s (20 atoms, 108 k-points, light settings) to 18 s (10 atoms, 600 k-points) on 16 vCPUs (AMD EPYC), summing to 74 s.", "r²SCAN relaxation, 3 runs (10 atoms, spin-polarised): from 25 s (256 k-points, 10 steps) to 32 s (600 k-points, 5 steps) on 16 vCPUs (AMD EPYC), summing to 83 s.", "r²SCAN single point, 2 runs (20 atoms, 108 k-points, spin-polarised, light settings): 64 to 79 s each on 4 vCPUs (AMD EPYC).", "r²SCAN single point (20 atoms, 108 k-points, spin-polarised, light settings): 39 s on 16 vCPUs (AMD EPYC).", "r²SCAN single point with band energies (10 atoms, 600 k-points, bands at 278 k-points, spin-polarised): 24 s on 16 vCPUs (AMD EPYC).", "r²SCAN single point with density of states (10 atoms, 162 k-points, 1,296-point k-mesh for the density of states, spin-polarised): 23 s on 16 vCPUs (AMD EPYC).", "r²SCAN+SOC single point with density of states (10 atoms, 162 k-points, 1,296-point k-mesh for the density of states): 35 s on 16 vCPUs (AMD EPYC).", "Together these used 95 vCPU-minutes."]}}